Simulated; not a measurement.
{"formula": "Nb12PtGa3", "space_group": "Pmmm", "property": "plasma frequency and Fermi velocity", "method": {"name": "r²SCAN", "program": "The DFT code and BoltzTraP2 26.3.1", "known_error": "In our tests on 28 metals, its plasma frequencies missed the measured ones by 13% in the median and were mostly too high, most of all in the magnets Fe and FeSn, at 1.7 and 2.6 times the measured."}, "notes": ["BoltzTraP2 interpolated the bands from 2347 irreducible k-points. The sums over the Fermi surface are at 300 K, without spin–orbit coupling. The plasma frequency is Drude's, unscreened. All electrons are taken to have one mean free path λ, which isn't calculated. Correlations that make electrons heavier are left out."], "values": {"plasma_frequency_eV": 2.87, "rms_fermi_velocity_1e5_m_per_s": 2.12, "resistivity_times_mean_free_path_1e-16_ohm_m2": 14.1, "lowest_plasma_frequency_eV": 2.38, "highest_plasma_frequency_eV": 3.29, "resistivity_times_mean_free_path_along_best_axis_1e-16_ohm_m2": 11.2, "resistivity_times_mean_free_path_along_worst_axis_1e-16_ohm_m2": 18.7}, "structure": {"cell": {"a": 5.151, "b": 5.157, "c": 10.37}, "sites": [["Nb", "2m", 0, 0.2527, 0], ["Nb", "2n", 0, 0.2468, 0.5], ["Nb", "2s", 0.5, 0, 0.1195], ["Nb", "2s", 0.5, 0, 0.3709], ["Nb", "4x", 0.252, 0.5, 0.25], ["Pt", "1f", 0.5, 0.5, 0], ["Ga", "1h", 0.5, 0.5, 0.5], ["Ga", "2q", 0, 0, 0.252]], "relaxed_in": "r²SCAN", "starting_structure": "a calculated one from the Alexandria database"}, "ground_state": {"method": "r²SCAN", "program": "dft", "energy_above_hull_meV_per_atom": 29, "magnetic_order": "none"}, "notes_on_the_results": {"notes": ["The plasma frequency is 3.29 eV along b, 2.86 along a and 2.38 along c, with a root mean square of 2.87. On their own k-mesh, these sums have 1.20 states per eV and atom at the Fermi level.", "The resistivity times λ is 11.2 × 10⁻¹⁶ Ω m² along b, 14.4 along a and 18.7 along c, with a harmonic mean of 14.1."]}, "run_times": {"this_property": ["r²SCAN single point with band energies, 11 runs (16 atoms, 180 k-points): from 13 s (bands at 64 k-points) to 3.0 min (bands at 900 k-points) on 16 vCPUs, summing to 8.5 min.", "BoltzTraP2, band interpolation and Boltzmann transport, 5 runs (16 atoms, 12 bands): from 6 s (64 irreducible k-points) to 35 s (2,347 irreducible k-points) on 4 vCPUs (Intel Xeon), summing to 65 s.", "Together these used 2.3 vCPU-hours."]}}